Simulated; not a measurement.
{"formula": "K4Er3InO8", "space_group": "R-3m", "property": "refractive index and optical absorption", "method": {"name": "r²SCAN by independent particles, moved to HSE06's gap, without excitons, local fields, phonons or spin–orbit coupling", "program": "our DFT code", "known_error": "We have no test with 4f electrons held in the core, and in our tests on 54 other crystals with direct gaps over 1.2 eV, it missed the refractive index measured below the gap by 3% on average."}, "notes": ["The 4f electrons of Er are held in the core, so every transition from or to them is missing, and the real crystal can absorb light below these onsets.", "Spin–orbit coupling, which is left out, may lower the onsets.", "The remaining notes are on the crystal's structure and ground state.", "Er is calculated as trivalent, with its 4f electrons held in the core, so their moment and levels are left out. Its PAW file is pslibrary's, regenerated with an added f projector that was set by agreement with VASP.", "The gap in r²SCAN is usually too narrow, but the 4f levels that are left out, above all Pr's and Tb's, can really lie inside a wide gap, and make the real one narrower still."], "structure": {"cell": {"a": 6.763, "c": 18.541}, "sites": [["K", "3a", 0, 0, 0], ["K", "9e", 0.5, 0, 0], ["Er", "9d", 0.5, 0, 0.5], ["In", "3b", 0, 0, 0.5], ["O", "6c", 0, 0, 0.2279], ["O", "18h", 0.1657, 0.8343, 0.5623]], "relaxed_in": "r²SCAN", "starting_structure": "a calculated one from the Alexandria database"}, "values": {"refractive_index_at_long_wavelengths": 1.82, "electronic_permittivity": 3.31, "refractive_index_at_589_nm": 1.85, "refractive_index_at_589_nm_by_polarisation": {"across c": 1.87, "along c": 1.8}, "birefringence_at_long_wavelengths": 0.071, "birefringence_at_589_nm": 0.078, "abbe_number": 39, "onset_of_direct_absorption_at_1_per_μm_eV": 4.6, "onset_above_band_gap_eV": 0.07, "onset_of_direct_absorption_at_10_per_μm_eV": 5.5, "direct_absorption_at_589_nm_per_μm": 0, "efficiency_of_an_ideal_solar_cell_0.5_μm_thick_by_direct_absorption_percent": 0.0}, "ground_state": {"method": "r²SCAN", "program": "our DFT code", "energy_above_hull_meV_per_atom": 18, "magnetic_order_without_4f_moments": "none"}, "notes_on_the_results": {"notes": ["Every transition is moved up by 0.95 eV, which makes the least direct gap 4.58 eV, as in HSE06. The band gap in HSE06 is 4.53 eV, and without phonons nothing is absorbed between the two. The calculated cell is nearly 4 copies of a smaller one, whose bands it folds together, so the least direct gap here may be an indirect gap of that smaller cell.", "The transition across r²SCAN's least direct gap, at Γ in this cell's folded zone, is allowed: its Kane energy 2|p|²/m is 2.61 eV, as a mean over polarisations (3.9 across c and 0.00 along c). That is summed over the 2 transitions within about 0.03 eV of the lowest.", "Some polarisation reaches 1 per μm at 4.58 eV, and at 4.79 eV all of them do, a spread of 0.21 eV. By axis, it is first reached at 4.58 eV across c and 4.79 eV along c.", "Up to 12 eV, the mean ε₂, smoothed by 0.1 eV, has peaks of 4.2 at 9.4 eV and 3.1 at 11.1 eV.", "The onsets share the error of HSE06's gap. In our tests on crystals other than halides to which it gave 4 to 6 eV, HSE06 missed 14 measured band gaps by 0.4 eV on average, nearly always too narrow, and 28 edges of absorption by as much, either way."]}, "run_times": {"this_property": ["Our DFT code, HSE06 single point with band energies (16 atoms, 25 k-points, bands at 3 k-points): 36 s on 16 vCPUs (AMD EPYC).", "Our DFT code, r²SCAN single point with independent-particle optics (16 atoms, 4×4×4 k-mesh, 132 bands, k·p interpolation between the k-points): 22 s on 4 vCPUs (AMD EPYC).", "Our DFT code, r²SCAN single point with independent-particle optics (16 atoms, 4×4×4 k-mesh, 1 k-point for the optics, 45 empty bands): 9 s on 4 vCPUs (AMD EPYC).", "Together these used 12 vCPU-minutes."]}}